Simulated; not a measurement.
{"formula": "BaPd2In", "space_group": "P6_3/mmc", "property": "plasma frequency and Fermi velocity", "method": {"name": "r²SCAN", "program": "The DFT code and BoltzTraP2 26.3.1", "known_error": "In our tests on 28 metals, its plasma frequencies missed the measured ones by 13% in the median and were mostly too high, most of all in the magnets Fe and FeSn, at 1.7 and 2.6 times the measured."}, "notes": ["BoltzTraP2 interpolated the bands from 10332 irreducible k-points. The sums over the Fermi surface are at 300 K, without spin–orbit coupling. The plasma frequency is Drude's, unscreened. All electrons are taken to have one mean free path λ, which isn't calculated. Correlations that make electrons heavier are left out."], "structure": {"cell": {"a": 4.664, "c": 11.061}, "sites": [["Ba", "2c", "1/3", "2/3", 0.25], ["Pd", "4f", "1/3", "2/3", 0.541], ["In", "2a", 0, 0, 0]], "relaxed_in": "r²SCAN", "starting_structure": "a calculated one from the Open Quantum Materials Database"}, "values": {"plasma_frequency_eV": 4.67, "rms_fermi_velocity_1e5_m_per_s": 6.31, "resistivity_times_mean_free_path_1e-16_ohm_m2": 15.2, "lowest_plasma_frequency_eV": 2.26, "highest_plasma_frequency_eV": 5.49, "resistivity_times_mean_free_path_along_best_axis_1e-16_ohm_m2": 11.5, "resistivity_times_mean_free_path_along_worst_axis_1e-16_ohm_m2": 42.2}, "ground_state": {"method": "r²SCAN", "program": "dft", "energy_above_hull_meV_per_atom": 16, "magnetic_order": "none"}, "notes_on_the_results": {"notes": ["The plasma frequency is 5.49 eV in the ab plane and 2.26 along c, with a root mean square of 4.67. On their own k-mesh, these sums have 0.55 states per eV and atom at the Fermi level.", "The resistivity times λ is 11.5 × 10⁻¹⁶ Ω m² in the ab plane and 42.2 along c, with a harmonic mean of 15.2.", "The remaining notes are on the crystal's structure and ground state.", "The crystal lies 16 meV per atom above another structure of this formula, one from OQMD in space group Pmmn."]}, "run_times": {"this_property": ["r²SCAN single point with band energies, 2 runs (8 atoms, 324 k-points): 33 s (bands at 96 k-points) and 58 s (bands at 42 k-points) on 4 vCPUs (Intel Xeon).", "r²SCAN single point with band energies, 19 runs (8 atoms, 324 k-points): from 7 s (bands at 320 k-points) to 63 s (bands at 1,476 k-points) on 16 vCPUs, summing to 6.5 min.", "BoltzTraP2, band interpolation and Boltzmann transport, 5 runs (8 atoms, 6 bands): from 7 s (42 irreducible k-points) to 18 s (1,323 irreducible k-points) on 4 vCPUs (Intel Xeon), summing to 48 s.", "BoltzTraP2, band interpolation and Boltzmann transport, 2 runs (8 atoms, 6 bands): 85 s (3,770 irreducible k-points) and 11 min (10,332 irreducible k-points) on 32 vCPUs (Intel Xeon).", "Together these used 8.6 vCPU-hours."]}}